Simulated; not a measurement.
{"formula": "LiCa3OsO6", "space_group": "R-3c", "property": "relaxed structure and ground state", "method": {"name": "r²SCAN+rVV10", "program": "dft", "spin_orbit_shift_from": {"band gap": "r²SCAN+rVV10+SOC", "formation energy": "r²SCAN+rVV10+SOC"}, "in_general": "The crystal is relaxed with density functional theory in a plane-wave PAW code, using r²SCAN+rVV10, with spin. That is r²SCAN, a meta-GGA functional, with the nonlocal rVV10 term for dispersion forces. DFT starts from a learned potential's guess (PET-MAD or PET-OMat) where that lies near the starting structure, and from the starting structure too where the guess goes far. A few collinear magnetic orders are tried wherever a moment survives, and the relaxation keeps the starting symmetry unless such an order lowers it. All this is at 0 K, for perfectly ordered crystals, without zero-point energy, spin–orbit coupling or a Hubbard U."}, "structure": {"cell": {"a": 9.216, "c": 10.711}, "sites": [["Li", "6a", 0, 0, 0.25], ["Ca", "18e", 0.3555, 0, 0.25], ["Os", "6b", 0, 0, 0], ["O", "36f", 0.0281, 0.1848, 0.3932]], "relaxed_in": "r²SCAN+rVV10", "starting_structure": "a measured one from the Crystallography Open Database", "before_relaxation": {"space_group": "R-3c", "cell": {"a": 9.274, "c": 10.78}, "sites": [["Li", "6a", 0, 0, 0.25], ["Ca", "18e", 0.3543, 0, 0.25], ["Os", "6b", 0, 0, 0], ["O", "36f", 0.0277, 0.1835, 0.3943]]}}, "values": {"volume_Å3_per_atom": 11.94, "density_g_per_cm3": 5.23, "formation_energy_eV_per_atom": -2.568, "cohesive_energy_eV_per_atom": 5.65, "band_gap_eV": 1.44, "least_direct_gap_eV": 1.44, "formation_energy_with_spin_orbit_eV_per_atom": -2.569, "band_gap_with_spin_orbit_eV": 1.17, "magnetic_order": "antiferromagnetic", "net_spin_moment_μB_per_formula_unit": 0.0, "largest_atomic_spin_moment_μB": 1.3}, "measured": ["Measured at 290 K: a = 9.274 Å and c = 10.780 Å (Shi et al., Journal of the American Chemical Society, 2010; COD 4102563). The relaxed volume is 1.9% smaller. In the measured cell, the relaxed fractional coordinates put every atom within 0.02 Å of its measured place."], "notes_on_the_results": {"notes": ["Relaxed LiCa₃OsO₆: space group R-3c, 22 atoms in the primitive cell, 11.94 Å³ per atom, 5.23 g/cm³", "Neighbours: Li has 6 O at 2.21 Å [distorted LiO₆ trigonal prism]. Ca has 8 O at 2.30 to 2.72 Å. Os has 6 O at 1.96 Å [OsO₆ octahedron]. O has 1 Os at 1.96 Å, 1 Li at 2.21 Å and 4 Ca at 2.30 to 2.72 Å. The shortest Li–Os distance is 2.68 Å, Ca–Os 3.11 Å, Li–Ca 3.28 Å and Ca–Ca 3.47 Å.", "Formation energy: −2.568 eV per atom, from bcc Li (space group Im-3m), fcc Ca (space group Fm-3m), hcp Os (space group P6_3/mmc) and O₂ molecules.", "Magnetism: antiferromagnetic, with no net moment. Spins are opposed in all of the Os–Os pairs at 5.36 Å and in all at 5.61 Å. The spins form alternating (101) layers, 3.2 Å apart. The moments within atomic spheres, whose radii are about 0.4 of each atom's shortest bond and so grow with it, are Os ±1.30, O ±0.11 μB.", "This is the lowest state found from seven collinear starts. On the structure relaxed from parallel spins, rougher runs with fewer k-points give the states these energies in meV per Os, by the share of Os–Os pairs that are opposed: this order (all at 5.36 Å, all at 5.61 Å and none at 6.41 Å), −54; all at 5.36 Å, 1/3 at 5.61 Å and 2/3 at 6.41 Å, −39; half at 5.36 Å, half at 5.61 Å and all at 6.41 Å, −33; half at 5.36 Å, half at 5.61 Å and 1/3 at 6.41 Å, −30; parallel, 0. With the full k-points, and relaxed only where that promised a gain, this state lies 54 meV per Os below parallel spins. Relaxing this order promised next to no gain, so its structure is the one to which the parallel start relaxed. The list leaves out further states, from −23 up.", "Band gap (r²SCAN+rVV10): 1.44 eV, direct, at the zone-boundary point k = (0.5, 0, 0.5). Here k is in the reciprocal axes of the conventional cell.", "Band gap in r²SCAN+rVV10, with spin–orbit coupling: 1.17 eV, against 1.44 eV without it.", "Spin moments in μB with the coupling (and without it, on the same k-mesh), given without their signs, and started from the ground state's own along c: Os 1.26 (1.30). Orbital moments aren't counted.", "In r²SCAN+rVV10 the coupling lowers the formation energy by 0.001 eV per atom, to −2.569."]}, "run_times": {"this_calculation": ["The learned potential PET-MAD, first guess at the structure, which DFT may not use (22 atoms): 15 s on 4 vCPUs (Intel Xeon).", "r²SCAN+rVV10 single point, 5 runs (22 atoms): from 9 s (3×3×3 k-mesh, spin-polarised) to 25 s (54 k-points, spin-polarised) on 4 vCPUs (Intel Xeon), summing to 90 s.", "r²SCAN+rVV10 single point, 8 runs (spin-polarised): from 7 s (22 atoms, 54 k-points, light settings) to 23 s (44 atoms, 32 k-points, light settings) on 16 vCPUs, summing to 1.8 min.", "r²SCAN+rVV10 relaxation (22 atoms, 108 k-points, spin-polarised, 5 steps): 15 s on 16 vCPUs (Intel Xeon).", "r²SCAN+rVV10 single point with band energies, 2 runs (22 atoms, 175 k-points, spin-polarised): 29 s (bands at 14 k-points) and 42 s (bands at 47 k-points) on 16 vCPUs (Intel Xeon).", "r²SCAN+rVV10+SOC single point with band energies, 2 runs (22 atoms, 3×3×3 k-mesh): 58 s (bands at 9 k-points) and 9.2 min (with a search for the band edges over many further k-points) on 16 vCPUs (Intel Xeon).", "Together these used 3.7 vCPU-hours."]}}